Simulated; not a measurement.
{"property": "core-level binding energies and their shifts (XPS)", "surface": "bare Mo(110)", "species": "PCl3 (phosphorus trichloride), after a reaction on the surface. It is split into P (bonded to the surface's Mo) and 3 × Cl (bonded to the surface's Mo). Within the adsorbate 3 P–Cl bonds opened.", "structure_from": "r²SCAN+rVV10 in our DFT code relaxed it, after a search with a learned potential. That search was for the whole adsorbate and met this product on the way, so other products may lie lower, and the barrier to it wasn't calculated. In that functional it lies at -8.94 eV from the clean slab and the free adsorbate.", "series": ["Core levels of the products of the adsorption of the compounds MCl3 on bare Mo(110), changing the central atom M", "Core levels of the products of the adsorption of PCl3 on the close-packed faces of bare metals, changing the metal", "Core levels of the products of the adsorption of PCl3 on the metals, nitrides and oxides that meet in selective deposition, changing the surface"], "slab": "The slab was cut from the bulk crystal, with 4 atomic layers. The lowest 2 are held at the bulk's places. Here its cell has 64 Mo, P and 3 Cl in all, on 1.12 nm², which makes 0.89 of the added species per nm².", "definition": "A binding energy is the energy that takes one electron out of that atom's core shell, with the other electrons relaxed and the nuclei held, as in the main line of an X-ray photoelectron spectrum (XPS). It counts from the Fermi level. For a shift from a gas, the clean face's work function is added. A shift is this line less the other, so that a positive one is a higher binding energy. Its initial-state part is the change in the depth of the shell's Kohn–Sham level without a hole, and its final-state part is the rest, which is negative where the hole is better screened. Satellites, multiplets and vibrations are left out.", "method": "Plane-wave PAW DFT in VASP 6.6.1, in r²SCAN, RPBE and PBEsol, all on that one structure, with a cutoff of 450 eV, real-space projectors, Gaussian smearing of 0.15 eV, a Γ-centred 3×3 mesh, and the Coulomb kernel cut off across the vacuum. The PAW files are Mo_sv, P_GW and Cl_GW. Each energy is the difference of two self-consistent total energies, with and without the hole (ΔSCF). The hole is spherical and has no spin, and the rest of the core is frozen. The runs have no spin. The electron goes to the Fermi level. Our own classical correction, for a charge and its mirror image with the calculated dipole, takes out the repulsion of the hole's periodic images. Charges are Bader's, from critic2, and count the hole's own. They're only a rough guide to a shift, since a hole makes its atom's basin swell, and the border between two atoms of one element moves easily. So a species' gain of Bader electrons overstates what the hole draws from the slab, most of all where its atom is bonded to the surface. A bond here is a distance within about 0.4 Å of the sum of two covalent radii.", "scale": "The calculation gives only differences, so each functional is made to match one measured line of each element, which no shift depends on: P 2p3/2 at 137.04 eV in PH3 gas (our estimate from the 136.87 eV of Perry et al., 1974, on a later calibration); Cl 2p3/2 at 207.39 eV in HCl gas (as given by Beach, 1985); Mo 3d5/2 at 227.9 eV from the Fermi level in molybdenum (as given by the X-Ray Data Booklet).", "known_errors": "Our lab check was on faces of metals, clean and with atoms or small molecules. r²SCAN missed 19 measured shifts of the substrate's own top atoms by 0.07 eV on average, or 20% of their mean size (RPBE by 0.06 eV and PBEsol by 0.06 eV), and by 0.1 at most, and had the right sign in 15 of the 15 of 0.2 eV or more. It missed 34 binding energies by 0.20 eV on average, or 0.05% (RPBE by 0.26 eV and PBEsol by 0.27 eV), and by 0.7 at most. In a change of those from one species or surface to another it missed by 0.29 eV, or 23% of the changes' mean size. That met our own marks. It had no case like this one, with such a species on this sort of substrate, so these values' errors may be larger. On the molecules by which we chose the PAW files, r²SCAN's shifts differed on average from those of all-electron PySCF, whose whole core relaxes, by 0.25 eV for P (7%; 6 molecules; 0.10 eV in the final-state part alone), 0.09 eV for Cl (3%; 7 molecules; 0.03 eV in the final-state part alone) and 0.17 eV for Mo (3%; 4 molecules; 0.04 eV in the final-state part alone). In tests on Al, Cu or Ru, a line moved by 0.02 eV on average and 0.07 at most with the holes twice as far apart, at the same coverage (6 holes, in PBEsol); by 0.01 eV on average and 0.02 at most with a finer k-mesh (6 holes, in PBEsol); by 0.04 eV on average and 0.14 at most with a cutoff of 600 eV and exact projectors (6 holes, in r²SCAN). At the top of a tall species the holes' distance moved one by 0.11 eV. No thicker slab of a metal was tested. No shift of a surface species from a free molecule was checked against measurements, and such a one also has the error of the face's vacuum level. The lines are for this coverage, and include the field of the species in the other cells. In three PBEsol tests outside metals, a quarter of the coverage moved a line by 0.14 to 0.37 eV, or 14 to 27% of the species' change to the vacuum level. A line also depends on its structure: bonds 0.02 Å shorter moved one molecule's Hf 4f by 0.22 eV.", "substrate": {"about": "Its own lines are of a hole in a supercell of 64 atoms of the bulk crystal, at the slab's calculated lattice. The scales' crystals have lattices of their own, so even a pure metal's line can differ a little from the one that sets its scale.", "binding_energy_eV": {"Mo 3d5/2": {"r²SCAN": 227.9, "RPBE": 227.9, "PBEsol": 227.9}}, "clean_face's_work_function_eV": {"r²SCAN": 4.63, "RPBE": 4.45, "PBEsol": 4.74}, "work_function_with_the_species_in_r²SCAN_eV": 4.65}, "lines": [{"line": "P 2p3/2", "atom": "P1", "which_is": "P, bonded to 4 Mo of the surface", "atoms_like_it_with_itself": 1, "bond_lengths_ang": {"surface Mo": [2.37, 2.43, 2.65, 2.68]}, "height_over_the_clean_face's_outermost_heavy_atom_ang": 1.8, "binding_energy_eV": {"r²SCAN": 127.94, "RPBE": 128.08, "PBEsol": 128.22}, "shifts": [{"from": "free PCl3's P bonded to 3 Cl", "eV": {"r²SCAN": -7.29, "RPBE": -7.11, "PBEsol": -6.77}, "initial-state_part_in_r²SCAN_eV": -3.51, "final-state_part_in_r²SCAN_eV": -3.78}], "in_r²SCAN": {"bader_charge_without_and_with_the_hole_e": [-0.73, -0.85], "species'_gain_of_bader_electrons_with_the_hole": 1.13, "correction_for_the_hole's_images_already_included_eV": 0.0}}, {"line": "Cl 2p3/2", "atom": "Cl2", "which_is": "Cl, bonded to 3 Mo of the surface", "atoms_like_it_with_itself": 3, "bond_lengths_ang": {"surface Mo": [2.46, 2.53, 2.62]}, "height_over_the_clean_face's_outermost_heavy_atom_ang": 2.0, "binding_energy_eV": {"r²SCAN": 199.31, "RPBE": 199.35, "PBEsol": 199.41}, "shifts": [{"from": "free PCl3's Cl bonded to P", "eV": {"r²SCAN": -2.45, "RPBE": -2.49, "PBEsol": -2.24}, "initial-state_part_in_r²SCAN_eV": 0.41, "final-state_part_in_r²SCAN_eV": -2.86}], "in_r²SCAN": {"bader_charge_without_and_with_the_hole_e": [-0.62, -0.1], "species'_gain_of_bader_electrons_with_the_hole": 0.56, "range_of_the_like_atoms'_initial-state_shifts_from_this_one_eV": [-0.03, 0.03], "correction_for_the_hole's_images_already_included_eV": -0.01}}, {"line": "Mo 3d5/2", "atom": "Mo3", "which_is": "surface Mo bonded to 10 Mo, and to 2 Cl and P of the species", "atoms_like_it_with_itself": 1, "bond_lengths_ang": {"Mo": "2.67 to 3.32", "species Cl": [2.61, 2.62], "species P": [2.68]}, "height_over_the_clean_face's_outermost_heavy_atom_ang": 0.3, "binding_energy_eV": {"r²SCAN": 228.0, "RPBE": 227.97, "PBEsol": 227.99}, "shifts": [{"from": "the substrate's own line", "eV": {"r²SCAN": 0.11, "RPBE": 0.08, "PBEsol": 0.09}, "initial-state_part_in_r²SCAN_eV": 0.33, "final-state_part_in_r²SCAN_eV": -0.22}], "in_r²SCAN": {"bader_charge_without_and_with_the_hole_e": [0.46, 0.03], "correction_for_the_hole's_images_already_included_eV": 0.0}}, {"line": "Mo 3d5/2", "atom": "Mo4", "which_is": "surface Mo bonded to 10 Mo, and to P and Cl of the species", "atoms_like_it_with_itself": 1, "bond_lengths_ang": {"Mo": "2.67 to 3.29", "species P": [2.43], "species Cl": [2.63]}, "height_over_the_clean_face's_outermost_heavy_atom_ang": 0.1, "binding_energy_eV": {"r²SCAN": 227.86, "RPBE": 227.83, "PBEsol": 227.83}, "shifts": [{"from": "the substrate's own line", "eV": {"r²SCAN": -0.04, "RPBE": -0.06, "PBEsol": -0.07}, "initial-state_part_in_r²SCAN_eV": 0.07, "final-state_part_in_r²SCAN_eV": -0.11}], "in_r²SCAN": {"bader_charge_without_and_with_the_hole_e": [0.3, -0.15], "correction_for_the_hole's_images_already_included_eV": 0.0}}, {"line": "Mo 3d5/2", "atom": "Mo5", "which_is": "surface Mo bonded to 10 Mo, and to Cl of the species", "atoms_like_it_with_itself": 6, "bond_lengths_ang": {"Mo": "2.56 to 3.20", "species Cl": [2.48]}, "height_over_the_clean_face's_outermost_heavy_atom_ang": 0.0, "binding_energy_eV": {"r²SCAN": 227.74, "RPBE": 227.73, "PBEsol": 227.73}, "shifts": [{"from": "the substrate's own line", "eV": {"r²SCAN": -0.16, "RPBE": -0.17, "PBEsol": -0.16}, "initial-state_part_in_r²SCAN_eV": -0.07, "final-state_part_in_r²SCAN_eV": -0.09}], "in_r²SCAN": {"bader_charge_without_and_with_the_hole_e": [0.16, -0.28], "range_of_the_like_atoms'_initial-state_shifts_from_this_one_eV": [-0.03, 0.13], "correction_for_the_hole's_images_already_included_eV": 0.0}}, {"line": "Mo 3d5/2", "atom": "Mo6", "which_is": "surface Mo bonded to 10 Mo, and to P of the species", "atoms_like_it_with_itself": 2, "bond_lengths_ang": {"Mo": "2.65 to 3.29", "species P": [2.37]}, "height_over_the_clean_face's_outermost_heavy_atom_ang": 0.0, "binding_energy_eV": {"r²SCAN": 227.72, "RPBE": 227.7, "PBEsol": 227.68}, "shifts": [{"from": "the substrate's own line", "eV": {"r²SCAN": -0.18, "RPBE": -0.2, "PBEsol": -0.21}, "initial-state_part_in_r²SCAN_eV": -0.15, "final-state_part_in_r²SCAN_eV": -0.03}], "in_r²SCAN": {"bader_charge_without_and_with_the_hole_e": [0.15, -0.33], "range_of_the_like_atoms'_initial-state_shifts_from_this_one_eV": [0.0, 0.14], "correction_for_the_hole's_images_already_included_eV": 0.0}}], "agreement_of_the_functionals": {"shifts_whose_sign_they_agree_on": 4, "shifts_whose_sign_they_disagree_on": 0, "other_shifts_within_0.1_eV_of_zero_in_one_or_more": 2, "their_mean_span": "0.15 eV, or 9% of the shifts' mean size"}, "clean_face's_top_atoms'_binding_energies_in_r²SCAN_eV": ["Mo bonded to 10 Mo, 0.0 Å deep: 227.71", "Mo bonded to 14 Mo, 2.1 Å deep: 228.03"], "structure": {"about": "In Å, with z along the outward normal. The atoms with lines are numbered, and the rest of the species and the slab's nearest atoms follow.", "cell_ang": [[10.891, 0.0, 0.0], [-3.63, 10.268, 0.0], [0.0, 0.0, 19.0]], "atoms": ["P1 0.00 0.00 0.00", "Cl2 3.56 -0.50 0.20", "Mo3 1.75 -1.37 -1.49", "Mo4 -0.91 -1.48 -1.70", "Mo5 -3.64 -1.40 -1.71", "Mo6 0.98 1.22 -1.78", "Cl -2.45 -2.44 0.20", "Cl 1.57 -3.32 0.22", "Mo 2.87 -4.07 -1.73", "Mo 4.69 -1.50 -1.74", "Mo -2.59 -4.03 -1.76", "Mo 3.66 1.14 -1.72", "Mo 0.10 -4.01 -1.73", "Mo -4.43 1.12 -1.78", "Mo 1.92 2.44 -3.94", "Mo -1.72 1.12 -1.68", "Mo 0.06 3.71 -1.76", "Mo 0.09 -0.16 -3.90", "Mo -1.75 -2.75 -3.91", "Mo -2.64 -0.17 -3.88", "Mo -4.46 -2.74 -3.90", "Mo 0.97 -2.72 -3.86", "Mo 2.80 -0.15 -3.86", "Mo -0.83 2.41 -3.90", "Mo -5.37 -0.15 -3.88", "Mo 2.80 3.67 -1.79", "Mo -5.39 -4.01 -1.78", "Mo 3.68 -2.70 -3.86"]}, "run_times": ["the ground state of a slab in VASP, in PBEsol and then RPBE and then r²SCAN (68 atoms): 3,343 s on 16 vCPUs (AMD EPYC).", "a core hole of a slab in VASP, in PBEsol and then RPBE and then r²SCAN, 6 runs (68 atoms): 2,413 to 3,425 s each on 16 vCPUs (AMD EPYC, Intel Xeon)."]}